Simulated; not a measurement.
{"formula": "La2YPd4Ge3", "space_group": "P-4m2", "property": "plasma frequency and Fermi velocity", "method": {"name": "r²SCAN", "program": "The DFT code and BoltzTraP2 26.3.1", "known_error": "In our tests on 28 metals, its plasma frequencies missed the measured ones by 13% in the median and were mostly too high, most of all in the magnets Fe and FeSn, at 1.7 and 2.6 times the measured."}, "notes": ["BoltzTraP2 interpolated the bands from 252 irreducible k-points. The sums over the Fermi surface are at 300 K, without spin–orbit coupling. The plasma frequency is Drude's, unscreened. All electrons are taken to have one mean free path λ, which isn't calculated. Correlations that make electrons heavier are left out."], "values": {"plasma_frequency_eV": 3.51, "rms_fermi_velocity_1e5_m_per_s": 3.67, "resistivity_times_mean_free_path_1e-16_ohm_m2": 16.0, "lowest_plasma_frequency_eV": 2.79, "highest_plasma_frequency_eV": 3.82, "resistivity_times_mean_free_path_along_best_axis_1e-16_ohm_m2": 13.2, "resistivity_times_mean_free_path_along_worst_axis_1e-16_ohm_m2": 27.1}, "structure": {"cell": {"a": 4.304, "c": 11.281}, "sites": [["La", "2g", 0, 0.5, 0.276], ["Y", "1a", 0, 0, 0], ["Pd", "1c", 0.5, 0.5, 0.5], ["Pd", "1d", 0, 0, 0.5], ["Pd", "2g", 0, 0.5, 0.8419], ["Ge", "1b", 0.5, 0.5, 0], ["Ge", "2g", 0, 0.5, 0.6209]], "relaxed_in": "r²SCAN", "starting_structure": "a calculated one from the Alexandria database"}, "ground_state": {"method": "r²SCAN", "program": "dft", "energy_above_hull_meV_per_atom": 85, "magnetic_order": "none"}, "notes_on_the_results": {"notes": ["The plasma frequency is 3.82 eV in the ab plane and 2.79 along c, with a root mean square of 3.51. On their own k-mesh, these sums have 0.73 states per eV and atom at the Fermi level.", "The resistivity times λ is 13.2 × 10⁻¹⁶ Ω m² in the ab plane and 27.1 along c, with a harmonic mean of 16.0."]}, "run_times": {"this_property": ["r²SCAN single point with band energies (10 atoms, 256 k-points, bands at 50 k-points): 67 s on 4 vCPUs (Intel Xeon).", "r²SCAN single point with band energies, 4 runs (10 atoms, 256 k-points): from 14 s (bands at 252 k-points) to 62 s (bands at 320 k-points) on 16 vCPUs, summing to 2.5 min.", "BoltzTraP2, band interpolation and Boltzmann transport, 3 runs (10 atoms, 6 bands): from 3 s (50 irreducible k-points) to 5 s (252 irreducible k-points) on 4 vCPUs (AMD EPYC), summing to 11 s.", "Together these used 45 vCPU-minutes."]}}